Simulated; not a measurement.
{"formula": "PdClF3", "space_group": "P1", "property": "electric field gradients and quadrupole couplings", "method": {"name": "r²SCAN+rVV10", "program": "dft", "known_error": "In our tests on 74 crystals, none a known magnet or with a U, 83 quadrupole couplings lay typically 10% from the measured ones, but small ones can be far off, and in four salts with nearly degenerate d orbitals Fe's Mössbauer splittings were mostly 1.6 to 3 times too large."}, "notes": ["The gradients are for atoms at rest. Vzz is the tensor's principal value of largest size. A coupling is the size of eQVzz/h, for the isotope's tabulated quadrupole moment Q (Stone, IAEA, INDC(NDS)-0833, 2021). A site's number counts its element's sites in the structure's order.", "The gradients are those of the magnetic state, whose order, uneven filling of the orbitals or slight distortion can give a site a gradient or an asymmetry that the structure's symmetry forbids. Where it makes a site's atoms differ, the largest is given. An NQR line leaves out the hyperfine field of that order, which would split it.", "The remaining notes are on the crystal's structure and ground state.", "Without a U, r²SCAN+rVV10 can turn an insulating oxide or halide with moments into a metal.", "r²SCAN+rVV10 can give a metal moments that are too large, or that the real one lacks, and can choose the wrong order."], "caution": "Some of these results are doubtful; see the notes after them.", "values": {"sites": {"Pd1": {"Vzz_1e21_V_per_m2": null}, "Pd2": {"Vzz_1e21_V_per_m2": null}, "Pd3": {"Vzz_1e21_V_per_m2": null}, "Pd4": {"Vzz_1e21_V_per_m2": null}, "Cl1": {"Vzz_1e21_V_per_m2": 56.6, "asymmetry": 0.04, "Vzz_axis": "towards a neighbouring Cl", "isotope": "35Cl", "quadrupole_coupling_size_MHz": 112, "highest_NQR_line_MHz": 56.0}, "Cl2": {"Vzz_1e21_V_per_m2": 56.7, "asymmetry": 0.04, "Vzz_axis": "towards a neighbouring Cl", "isotope": "35Cl", "quadrupole_coupling_size_MHz": 112, "highest_NQR_line_MHz": 56.0}, "Cl3": {"Vzz_1e21_V_per_m2": 55.0, "asymmetry": 0.04, "Vzz_axis": "towards a neighbouring Cl", "isotope": "35Cl", "quadrupole_coupling_size_MHz": 109, "highest_NQR_line_MHz": 54.3}, "Cl4": {"Vzz_1e21_V_per_m2": 54.9, "asymmetry": 0.04, "Vzz_axis": "towards a neighbouring Cl", "isotope": "35Cl", "quadrupole_coupling_size_MHz": 108, "highest_NQR_line_MHz": 54.2}, "F1": {"Vzz_1e21_V_per_m2": 27.9, "asymmetry": 0.0}, "F2": {"Vzz_1e21_V_per_m2": 24.4, "asymmetry": 0.07}, "F3": {"Vzz_1e21_V_per_m2": 16.2, "asymmetry": 0.9}, "F4": {"Vzz_1e21_V_per_m2": 16.5, "asymmetry": 0.83}, "F5": {"Vzz_1e21_V_per_m2": 16.0, "asymmetry": 0.95}, "F6": {"Vzz_1e21_V_per_m2": 16.4, "asymmetry": 0.86}, "F7": {"Vzz_1e21_V_per_m2": 29.1, "asymmetry": 0.01}, "F8": {"Vzz_1e21_V_per_m2": 29.2, "asymmetry": 0.01}, "F9": {"Vzz_1e21_V_per_m2": 17.2, "asymmetry": 0.8}, "F10": {"Vzz_1e21_V_per_m2": 16.9, "asymmetry": 0.87}, "F11": {"Vzz_1e21_V_per_m2": 17.2, "asymmetry": 0.8}, "F12": {"Vzz_1e21_V_per_m2": 17.0, "asymmetry": 0.86}}}, "structure": {"cell": {"a": 6.335, "b": 8.008, "c": 6.902, "alpha": 89.99, "beta": 95.68, "gamma": 90}, "sites": [["Pd", "1a", 0, 0, 0], ["Pd", "1a", 0.0007, 0.4996, 0.0022], ["Pd", "1a", 0.4993, 0.9996, 0.0007], ["Pd", "1a", 0.4999, 0.5, 0.0019], ["Cl", "1a", 0.5817, 0.7488, 0.4832], ["Cl", "1a", 0.5849, 0.2508, 0.4803], ["Cl", "1a", 0.8961, 0.7503, 0.5286], ["Cl", "1a", 0.8989, 0.2497, 0.5325], ["F", "1a", 0.0015, 0.7472, 0.9988], ["F", "1a", 0.0054, 0.2525, 0.0323], ["F", "1a", 0.2493, 0.494, 0.8144], ["F", "1a", 0.2502, 0.0052, 0.812], ["F", "1a", 0.2876, 0.5065, 0.1877], ["F", "1a", 0.2886, 0.9935, 0.1874], ["F", "1a", 0.4978, 0.7502, 0.9865], ["F", "1a", 0.4997, 0.2493, 0.0054], ["F", "1a", 0.7101, 0.0049, 0.8162], ["F", "1a", 0.7129, 0.4944, 0.8188], ["F", "1a", 0.7499, 0.9938, 0.186], ["F", "1a", 0.7515, 0.5062, 0.1866]], "relaxed_in": "r²SCAN+rVV10", "starting_structure": "a calculated one from the Alexandria database"}, "ground_state": {"method": "r²SCAN+rVV10", "program": "dft", "energy_above_hull_meV_per_atom": 83, "magnetic_order": "antiferromagnetic"}, "notes_on_the_results": {"notes": ["In 10²¹ V/m², Vzz comes out as −3.29 (asymmetry 0.72) at Pd1, −4.69 (asymmetry 0.70) at Pd2, −7.97 (asymmetry 0.24) at Pd3 and −9.74 (asymmetry 0.17) at Pd4. That isn't given as a value, since it's what is left of large parts that cancel, on which our codes have disagreed.", "By Löwdin's projections, Cl1's p orbital along the axis of Vzz holds 1.04 electrons, and the two across it 1.97 each on average; Cl2's p orbital along the axis of Vzz holds 1.04 electrons, and the two across it 1.97 each on average; Cl3's p orbital along the axis of Vzz holds 1.06 electrons, and the two across it 1.97 each on average. These counts move charge from anions to cations, so they compare only between sites with like neighbours, and to about 0.03 electron. In our tests such counts followed large changes of a gradient, but not always those of about 10%.", "At F1, F2, F3, F4, F5, F6, F7, F8, F9, F10, F11 and F12, a coarser mesh of k-points may change the gradient by up to a quarter, or by 0.04 × 10²¹ V/m² where it is small.", "Where the asymmetry is near 1, Vzz's sign and axis say little.", "The remaining notes are on the crystal's structure and ground state.", "The crystal's structure is within 0.1 Å of space group Pm.", "The crystal's relaxation began in space group P1 with 10 atoms in the primitive cell, and didn't keep that symmetry.", "A non-collinear magnetic order, of which none was calculated, is likely to be lower."]}, "run_times": {"this_property": ["r²SCAN+rVV10 single point with electric field gradients, with its SCF unconverged, 2 runs (40 atoms, 160 k-points, spin-polarised): 93 min to 3.1 h each on 16 vCPUs (Intel Xeon).", "r²SCAN+rVV10 single point with electric field gradients (40 atoms, 160 k-points, spin-polarised): 35 min on 32 vCPUs (Intel Xeon).", "r²SCAN+rVV10 single point with electric field gradients (40 atoms, 80 k-points, spin-polarised): 10 min on 16 vCPUs (Intel Xeon).", "r²SCAN+rVV10 single point (40 atoms, 126 k-points, spin-polarised): 44 min on 16 vCPUs (Intel Xeon).", "Together these used 108 vCPU-hours."]}}